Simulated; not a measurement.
{"formula": "YMgNi4", "space_group": "F-43m", "property": "surface energy and work function", "of": {"face": "(1 0 0)", "terminations": ["2 Ni, with Y at 0.86 Å beneath it as cut", "Mg, with 2 Ni at 0.88 Å beneath it as cut"]}, "method": {"name": "r²SCAN on a slab", "program": "dft", "known_error": "In our r²SCAN tests on four faces of Fe and Ni, work functions were 0.25 to 1.0 eV too low, and Fe's mean surface energy matched measurement; other magnets' are untested."}, "notes": ["The slab was started in the crystal's magnetic order, and no other was tried at the face.", "The surface stress is rough: in our test on one face of a metal, it went from 0.8 to 1.9 N/m with the mesh and the thickness.", "The cut breaks 24.9 Mg–Ni (2.88 Å), 16.6 Ni–Ni (2.48 Å), 16.6 Y–Ni (2.88 Å) and 8.3 Y–Mg (3.01 Å) bonds per nm², for the two new faces together.", "The slab's two sides differ, so its energy and stress are their means, and any pair of numbers is in the order of the terminations.", "The slab is bare and stoichiometric. A learned potential (PET-OMat) chose its cut and starting positions, from which r²SCAN relaxed it, with its middle held. A reconstruction may have been missed, and no other thickness was tried."], "caution": "The crystal's structure or ground state is in some doubt; see the notes after the results.", "values": {"mean_surface_energy_J_per_m2": 1.9, "work_function_eV": [4.2, 3.76], "mean_tensile_surface_stress_averaged_over_directions_N_per_m": 1.4, "outer_atoms_move_out_from_slab_middle_A": [{"Ni": -0.19}, {"Mg": 0.04}]}, "structure": {"cell": {"a": 6.944}, "sites": [["Y", "4a", 0, 0, 0], ["Mg", "4c", 0.25, 0.25, 0.25], ["Ni", "16e", 0.6236, 0.6236, 0.6236]], "relaxed_in": "r²SCAN", "starting_structure": "a calculated one from the Materials Project", "slab": {"atoms": 18, "thickness_A": 10.4, "surface_cell": {"a": 4.91, "b": 4.91, "gamma": 90.0}}}, "ground_state": {"method": "r²SCAN", "program": "dft", "energy_above_hull_meV_per_atom": 0, "magnetic_order": "ferromagnetic", "kind_of_order_is_decided_in_this_method": false}, "notes_on_the_results": {"notes": ["Another cut of this face gives 1.82 J/m².", "Another cut of this face gives 1.88 J/m².", "The remaining notes are on the crystal's structure and ground state.", "The magnetic order is undecided, since the lowest states are too close to rank with confidence. DFT often gives a metal weak moments that the real one lacks, so this one's may not be real."]}, "run_times": {"this_property": ["The learned potential PET-OMat, first guess at the structure, which DFT may not use (6 atoms): 7 s on 4 vCPUs (AMD EPYC).", "The learned potential PET-OMat, screening and relaxations of candidate slabs, 3 runs (at most 96 atoms): from 58 s (1 face) to 2.5 min (7 faces) on 16 vCPUs (AMD EPYC), summing to 4.5 min.", "r²SCAN relaxation in a fixed cell, 8 runs (spin-polarised, cell with vacuum, 4 steps): from 47 s (18 atoms, 64 k-points) to 3.9 min (60 atoms, 20 k-points) on 16 vCPUs, summing to 14 min.", "r²SCAN single point, 12 runs (spin-polarised): from 18 s (18 atoms, 121 k-points, cell with vacuum) to 4.9 min (60 atoms, 42 k-points, cell with vacuum) on 16 vCPUs, summing to 22 min.", "r²SCAN single point, 2 runs (6 atoms, spin-polarised): 2.6 min (2,057 k-points) and 3.1 min (2,299 k-points) on 4 vCPUs (Intel Xeon).", "Together these used 11 vCPU-hours.", "These runs were for 8 cuts of its faces together."]}}